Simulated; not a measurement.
{"title": "Solution and diffusion of F in amorphous W₃₆Si₁₄N₅₀", "host": "amorphous W₃₆Si₁₄N₅₀", "guest": "F", "method": "Plane-wave PAW DFT in VASP 6.6.1, as means over periodic cells of 100 to 120 atoms that learned potentials quenched. The learned potential PET-MAD-S 1.6 mapped the guest's sites and hops. r²SCAN chose among them, and relaxed the lowest site and the highest saddle. PBEsol and RPBE are single points on those structures, scaled to their own volumes of the host, and may themselves prefer others. The searches, relaxations and vibrations used 400 eV, the k-point (¼, ¼, ¼), Gaussian smearing of 0.15 eV and, for most elements, cheaper PAW files. The final single points used 500 eV, a shifted 2×2×2 mesh and smearing of 0.1 eV, extrapolated to none, with the files N_GW_new, F_GW_new, Si, W_sv. Atoms were moved without spin. r²SCAN's final run was repeated from starting moments for the glass alone, and for another structure if that or a rough test of its own gained over 0.01 eV. The lower counts, and the other methods have no spin. r²SCAN favours moments, so a few μB in a cell needn't mean that the real glass is magnetic. The potential's own forces on the glass alone were subtracted from it, and we added weak springs against the glass's rearrangements, which it puts too low. Sites and tops were ranked by DFT's single points, less the potential's estimate of their further relaxation, and it also chose the steps of DFT's relaxations. The highest saddle was converged on DFT's forces, has a negative curvature along its mode, and was relaxed to both sides. The energies of the other sites and tops are r²SCAN's single points at structures that the potential relaxed, and so are too high, and can lie over the converged saddle. The chain's neighbours and jumps are all the potential's, and its sample of places is spread evenly over the potential's ranking.", "lab_check": "This sort of case hasn't been checked against measurements. For H in metallic glasses, the same calculation mostly gave barriers that were too high, by 30 to 80%, and too low a D.", "known_errors": "Six cells with H, O or F were repeated in r²SCAN in four ways: on a 3×3×3 mesh, at 600 eV with more exact PAW files, relaxed on the final settings, and in a second program (our DFT code). The activation energy of diffusion moved by at most 0.08 eV or 6%, and the solution energy by at most 0.03 eV or 14% for H, and 0.11 eV or 3% for O and F. The search can err by more. A harder map, from another seed, changed neither energy in three cells with H. In six with O or F it left the solution energy alone, and changed the activation energy by −7 to +3%, or once by −13% through a fall of the glass's own. In three with Cl it moved the solution energy by −0.9 to +0.2 eV (up to 70%), and the activation energy by −8 to +39%. Relaxing four more sites in DFT gave a lower total energy in 2 of 12 cells with O or F, by 8 and 24% of the activation energy, perhaps through falls of the glass's own. No other guest had these tests. They came before a further search, with the guest in each host atom's place, which a cell names if it had it. Between the cells of one glass, the activation energy of diffusion has a standard deviation of about 15%. The solution energy's is 0.06 eV for H in alloys and 0.2 eV in nitrides and carbides (of a typical 0.4 eV), 0.2 to 0.3 eV for N, O and F (about 10%), 0.3 to 0.4 eV for B, C and Cl (35 to 50%), and 0.2, 0.45 and 0.7 eV for He, S and Ar (about 20%). Br's is 0.7 eV, as large as its typical value. A smaller difference between two hosts may be chance.", "the_host": {"cells": "3 periodic cells with no surface, chosen from four or five for a low energy and no strong Bragg peak, though so small a cell can be partly ordered or demixed. Learned potentials quenched them from the melt (NEP89, under 1 GPa, at about 100 K/ps; PET-MAD-S 1.6 at about 200 K/ps), with springs to keep hot anions from pairing. The learned PET-MAD-S 1.6 annealed each briefly and kept whichever of 410 or more local disturbances, swaps of unlike atoms among them, lowered it, and r²SCAN relaxed it to about zero stress, in our DFT code, which also gave its density and modulus. Such a glass can still settle further, and a deposited film can be more porous, less pure or crystalline.", "atoms_in_a_cell": {"N": 56, "Si": 16, "W": 40}, "density_g_cm3": 10.64, "rough_bulk_modulus_GPa": 210.0, "N_within_2.2_Å_of_a_Si_by_cell": [3.2, 3.2, 3.1]}, "definitions": "The guest is one added, neutral atom in a cell of fixed size. No atom is taken out, so a slow reaction with the film could end lower. Its solution energy is that of the lowest site found, over the glass and one atom's share of F₂ gas, in the same method. The activation energy of permeation is that of the highest saddle on the lowest chain of hops found that repeats without end, in whichever direction is easiest, from the same zero, and can be negative. That of diffusion is the difference of the two. Both are for a dilute guest that has found the lowest site, with no pores, surfaces or other guests, and none of the three includes vibrations. A chain restores the glass once in each period, so any easier way that leaves it changed, as by trading places with its atoms, is missed. Sites at which the potential shows that the glass has had a fall of its own aren't used. Where DFT still finds that the glass's moves at the site or the saddle lower it without the guest, that energy counts from the lower glass. The guest's own damage can hide such a fall, and none is taken out of the total energies of the chain and the other places. Vibrations are the guest's own, harmonic, with the host held, and at the saddle the two highest count. All three can be real there, since the unstable mode also moves the host. A zero-point term is to be added to its energy. D can be off by several orders of magnitude, and by most when cold. It's the chain's mean squared jump times the quantum harmonic rate from the lowest site over the highest saddle, with no tunnelling, no other sites filled and no other saddles. Its mean over the cells is geometric. A partial volume comes from the rise in pressure and the host's rough bulk modulus, and so does the estimated change at a relaxed volume, which isn't included in any value. Neighbours are at most 15% farther than the nearest atom, or 28% once each distance is divided by the sum of the two covalent radii. atoms_near gives the x, y and z from the guest, in Å, of the atoms within 3.4 Å. Charges are Bader's.", "means_over_the_cells": {"solution_energy_eV": {"r²SCAN": -4.33, "PBEsol": -3.88, "RPBE": -3.63}, "activation_energy_of_permeation_eV": {"r²SCAN": -0.61, "PBEsol": -0.55, "RPBE": -0.16}, "activation_energy_of_diffusion_eV": {"r²SCAN": 3.72, "PBEsol": 3.33, "RPBE": 3.47}, "zero-point_terms_eV": {"r²SCAN": {"solution_energy": 0.03, "activation_energy_of_permeation": 0.03, "activation_energy_of_diffusion": -0.01}}, "log10_of_D_in_m²_per_s": {"25 °C": {"r²SCAN": -69.5, "PBEsol": -62.9, "RPBE": -65.3, "spread": 6.6}, "100 °C": {"r²SCAN": -56.9, "PBEsol": -51.6, "RPBE": -53.5, "spread": 5.3}, "400 °C": {"r²SCAN": -34.6, "PBEsol": -31.6, "RPBE": -32.7, "spread": 2.9}}, "log10_of_the_ideal_gas's_pressure_in_bar_that_half_fills_the_lowest_site": {"25 °C": {"r²SCAN": -136.9, "PBEsol": -121.6, "RPBE": -113.1, "spread": 23.8}, "100 °C": {"r²SCAN": -107.6, "PBEsol": -95.4, "RPBE": -88.6, "spread": 19.0}, "400 °C": {"r²SCAN": -55.8, "PBEsol": -49.1, "RPBE": -45.3, "spread": 10.5}}}, "methods_agree_on_the_sign_of": {"solution_energy": true, "activation_energy_of_permeation": true}, "methods'_spread_as_a_%_of_the_activation_energy_of_diffusion": 11, "by_cell": {"cell 1": {"search": "On the potential, 220 starts, 100 shakes of the lower sites and 261 rough paths gave sites at 66 places over 1 Å apart, and 47 saddles. No saddles were found to join 13 of the paths that were refined, which count by their highest points. In its further search for the lowest site, 1516 starts had the guest in a host atom's place, and that atom in a hole beside it.", "solution_energy_eV": {"r²SCAN": -4.64, "PBEsol": -4.17, "RPBE": -3.94}, "activation_energy_of_permeation_eV": {"PBEsol": -0.25, "RPBE": 0.08}, "activation_energy_of_diffusion_eV": {"r²SCAN": 4.31, "PBEsol": 3.92, "RPBE": 4.01}, "r²SCAN": {"lowest_site": {"neighbours_Å": "Si 1.62", "charge_e": -0.89, "cell's_moment_μB": {"with_the_guest": 0.0, "glass_alone": 0.0}, "wavenumbers_per_cm": "207, 261, 646", "partial_volume_Å³": 5.1, "estimated_change_at_a_relaxed_volume_eV": -0.02, "host's_largest_move_Å": "N 2.94", "without_the_guest": "the glass relaxes to another state, at -0.26 eV on the searches' settings", "atoms_near": "Si 0.14 -1.10 -1.19; Si 0.06 2.27 -0.96; N 0.27 -2.51 -0.21; N -1.70 1.79 -0.88; N 1.27 2.29 0.41; N -1.06 -0.74 -2.38; W 1.49 -1.73 1.51; N 2.13 0.08 1.83; Si 1.21 1.54 2.02; N 1.49 -1.16 -2.14; N 0.46 1.55 -2.48; N -0.27 1.01 2.85; Si -2.19 0.65 -2.16; N -2.31 -2.06 0.67"}, "highest_saddle": {"neighbours_Å": "Si 1.76, W 2.05", "charge_e": -0.9, "cell's_moment_μB": {"with_the_guest": 0.0, "glass_alone": 0.0}, "wavenumbers_per_cm": "188, 465, 528", "partial_volume_Å³": 11.9, "estimated_change_at_a_relaxed_volume_eV": -0.15, "host's_largest_move_Å": "W 0.74", "without_the_guest": "the glass relaxes back", "atoms_near": "Si -0.82 1.12 1.08; W -1.58 -0.86 -0.98; N 0.38 0.48 2.16; N 1.24 -1.98 0.44; Si 1.00 0.68 -2.06; Si 1.55 -0.82 1.68; N -0.81 2.32 -0.17; N 1.66 1.97 -0.92; W 1.19 -1.97 -1.76; W -2.14 1.39 -1.41; N 2.96 0.08 1.22; N -0.42 1.45 -2.83; Si 2.85 1.55 0.32"}, "total_energies_over_the_lowest_site's_on_the_searches'_settings_eV": {"an_even_sample_of_the_places": [["1 Si", 1.66], ["1 Si", 2.16], ["1 Si, 2 W", 2.69], ["1 Si, 1 W", 2.86], ["4 W", 4.01], ["2 N, 4 W", 3.95], ["3 W", 4.92], ["2 N, 3 W", 5.15], ["2 N, 4 W", 5.51], ["1 N, 1 Si, 4 W", 6.38]], "one_period_of_the_chain": [{"from": "1 Si, 2 W", "site_eV": 2.93, "jump_Å": 2.9, "through": "1 Si, 1 W", "converged_saddle_eV": 4.54}, {"from": "1 Si, 2 W", "site_eV": 2.67, "jump_Å": 0.4, "through": "1 Si, 2 W", "top_eV": 2.73}, {"from": "1 Si, 2 W", "site_eV": 2.69, "jump_Å": 2.7, "saddle": "none on the potential"}, {"from": "1 N, 2 W", "site_eV": 1.64, "jump_Å": 2.5, "through": "2 N, 2 W", "top_eV": 3.23}, {"from": "3 W", "site_eV": 2.8, "jump_Å": 0.4, "saddle": "none on the potential"}, {"from": "3 W", "site_eV": 2.88, "jump_Å": 1.9, "through": "2 W", "top_eV": 3.45}, {"from": "1 Si, 3 W", "site_eV": 3.01, "jump_Å": 0.2, "through": "1 Si, 3 W", "top_eV": 3.16}, {"from": "1 Si, 3 W", "site_eV": 3.27, "jump_Å": 0.9, "through": "1 Si, 1 W", "top_eV": 4.2}, {"from": "1 Si", "site_eV": 3.57, "jump_Å": 1.4, "through": "2 N, 1 Si, 2 W", "top_eV": 3.78}, {"from": "3 N, 2 W", "site_eV": 2.93, "jump_Å": 1.8, "through": "2 N, 1 Si, 2 W", "top_eV": 3.14}, {"from": "1 N, 2 W", "site_eV": 2.03, "jump_Å": 0.2, "through": "1 N, 2 W", "top_eV": 3.04}, {"from": "1 N, 2 W", "site_eV": 3.01, "jump_Å": 3.7, "through": "1 N, 3 W", "rough_path's_top_eV": 3.58}, {"from": "1 Si, 2 W", "site_eV": 1.82, "jump_Å": 2.5, "through": "1 N, 1 Si, 3 W", "rough_path's_top_eV": 2.4}, {"from": "1 W", "site_eV": 2.03, "jump_Å": 2.2, "through": "1 W", "top_eV": 2.81}, {"from": "1 Si, 1 W", "site_eV": 2.34, "jump_Å": 1.4, "through": "1 N, 1 Si, 1 W", "rough_path's_top_eV": 2.35}, {"from": "1 Si, 1 W", "site_eV": 2.19, "jump_Å": 0.5, "through": "1 Si, 1 W", "top_eV": 2.21}, {"from": "1 Si, 1 W", "site_eV": 1.89, "jump_Å": 2.7, "through": "2 N, 2 W", "rough_path's_top_eV": 2.71}, {"from": "1 Si, 3 W", "site_eV": 2.16, "jump_Å": 1.1, "through": "1 Si, 2 W", "top_eV": 2.15}, {"from": "1 Si, 1 W", "site_eV": 1.96, "jump_Å": 3.3, "through": "1 N, 1 Si, 1 W", "top_eV": 2.84}, {"from": "1 Si, 1 W", "site_eV": 1.61, "jump_Å": 2.7, "through": "2 Si, 1 W", "top_eV": 2.84}, {"from": "1 Si", "site_eV": 2.01, "jump_Å": 3.3, "through": "2 Si", "top_eV": 4.26}]}}}, "cell 2": {"search": "On the potential, 220 starts, 100 shakes of the lower sites and 239 rough paths gave sites at 73 places over 1 Å apart, and 26 saddles. No saddles were found to join 2 of the paths that were refined, which count by their highest points. Of its 110 minima, 3 weren't used, as the glass there had made a move that, on the potential, also lowers it without the guest. In its further search for the lowest site, 1526 starts had the guest in a host atom's place, and that atom in a hole beside it.", "solution_energy_eV": {"r²SCAN": -3.99, "PBEsol": -3.66, "RPBE": -3.29}, "activation_energy_of_permeation_eV": {"r²SCAN": -0.98, "PBEsol": -0.96, "RPBE": -0.56}, "activation_energy_of_diffusion_eV": {"r²SCAN": 3.01, "PBEsol": 2.71, "RPBE": 2.73}, "r²SCAN": {"lowest_site": {"neighbours_Å": "W 2.10, W 2.17", "charge_e": -0.73, "cell's_moment_μB": {"with_the_guest": 0.59, "glass_alone": 0.51}, "wavenumbers_per_cm": "222, 312, 435", "partial_volume_Å³": 4.0, "estimated_change_at_a_relaxed_volume_eV": -0.03, "host's_largest_move_Å": "N 0.25", "without_the_guest": "the glass relaxes back", "atoms_near": "W 1.61 -0.02 1.36; W -0.74 -1.83 0.89; N -0.14 -0.47 2.40; N -0.43 -2.23 -1.06; N 0.62 0.15 -2.57; N 2.55 1.01 -0.28; N 1.36 -2.25 0.91; Si 0.67 -1.62 -2.27; N -2.72 -0.91 0.75; W 1.39 2.59 0.59; N -1.30 2.66 -0.51; W -2.50 -1.93 -1.04; N 2.31 -1.76 -1.71; W 0.35 1.36 3.06"}, "highest_saddle": {"neighbours_Å": "Si 1.92, W 2.13, N 2.16", "charge_e": -0.81, "cell's_moment_μB": {"with_the_guest": 0.58, "glass_alone": 0.51}, "wavenumbers_per_cm": "106i, 393, 511", "partial_volume_Å³": 7.4, "estimated_change_at_a_relaxed_volume_eV": -0.07, "host's_largest_move_Å": "N 0.56", "without_the_guest": "the glass relaxes back", "atoms_near": "Si -1.89 0.24 0.20; W 0.63 1.28 -1.57; N -1.11 0.42 1.81; N 1.32 -0.81 -1.72; N -1.48 1.22 -1.30; N 0.25 -2.00 1.56; W 0.16 2.09 1.76; Si 2.64 -0.63 -0.71; N -2.46 -1.17 -0.67; N 2.67 1.11 -0.87; N 2.77 -0.76 1.07; W -0.81 -0.92 2.99; Si -0.32 -3.23 0.58; Si 1.80 -1.73 2.18; Si 0.74 -2.27 -2.30; N -1.41 2.96 0.87"}, "total_energies_over_the_lowest_site's_on_the_searches'_settings_eV": {"an_even_sample_of_the_places": [["2 W", 0.96], ["1 W", 1.25], ["2 N, 1 Si, 3 W", 2.03], ["1 N, 3 W", 2.0], ["1 N, 3 W", 2.67], ["2 W", 2.32], ["3 N, 3 W", 3.25], ["2 N, 3 W", 3.64], ["1 Si, 3 W", 4.13], ["1 N, 4 W", 5.65]], "one_period_of_the_chain": [{"from": "1 Si", "site_eV": 2.59, "jump_Å": 3.3, "through": "2 N, 1 Si, 1 W", "converged_saddle_eV": 3.14}, {"from": "2 W", "site_eV": 2.37, "jump_Å": 1.1, "through": "1 N, 1 W", "top_eV": 2.46}, {"from": "1 N, 1 Si, 2 W", "site_eV": 2.4, "jump_Å": 0.3, "through": "2 N, 1 Si, 2 W", "top_eV": 2.34}, {"from": "2 N, 1 Si, 2 W", "site_eV": 2.27, "jump_Å": 1.5, "through": "1 Si, 2 W", "top_eV": 2.56}, {"from": "1 Si", "site_eV": 2.19, "jump_Å": 1.7, "saddle": "none on the potential"}, {"from": "1 Si, 2 W", "site_eV": 2.59, "jump_Å": 1.6, "saddle": "none on the potential"}, {"from": "1 N, 1 Si, 3 W", "site_eV": 1.87, "jump_Å": 1.8, "saddle": "none on the potential"}, {"from": "2 W", "site_eV": 0.96, "jump_Å": 0.2, "through": "2 W", "top_eV": 1.45}, {"from": "2 W", "site_eV": 1.52, "jump_Å": 3.2, "through": "1 Si", "top_eV": 2.79}, {"from": "1 Si, 1 W", "site_eV": 2.05, "jump_Å": 1.3, "saddle": "none on the potential"}, {"from": "1 Si, 1 W", "site_eV": 0.83, "jump_Å": 3.3, "through": "1 N, 1 Si, 1 W", "top_eV": 2.99}, {"from": "1 W", "site_eV": 1.25, "jump_Å": 1.7, "through": "1 N, 2 W", "top_eV": 1.19}, {"from": "2 W", "site_eV": 0.14, "jump_Å": 0.7, "through": "2 W", "top_eV": 0.39}, {"from": "2 W", "site_eV": 0.42, "jump_Å": 3.4, "through": "1 N, 3 W", "top_eV": 2.27}, {"from": "1 W", "site_eV": 1.09, "jump_Å": 2.9, "through": "1 Si", "top_eV": 2.38}, {"from": "2 Si", "site_eV": 0.77, "jump_Å": 1.4, "through": "1 Si", "top_eV": 2.04}, {"from": "1 Si, 1 W", "site_eV": 1.6, "jump_Å": 2.1, "through": "3 N, 2 Si, 1 W", "top_eV": 3.18}]}}}, "cell 3": {"search": "On the potential, 220 starts, 100 shakes of the lower sites and 405 rough paths gave sites at 73 places over 1 Å apart, and 52 saddles. No saddles were found to join 17 of the paths that were refined, which count by their highest points. Of its 127 minima, 5 weren't used, as the glass there had made a move that, on the potential, also lowers it without the guest. In its further search for the lowest site, 1493 starts had the guest in a host atom's place, and that atom in a hole beside it.", "solution_energy_eV": {"r²SCAN": -4.36, "PBEsol": -3.8, "RPBE": -3.65}, "activation_energy_of_permeation_eV": {"r²SCAN": -0.53, "PBEsol": -0.45, "RPBE": 0.0}, "activation_energy_of_diffusion_eV": {"r²SCAN": 3.83, "PBEsol": 3.35, "RPBE": 3.65}, "r²SCAN": {"lowest_site": {"neighbours_Å": "Si 1.64, W 2.22", "charge_e": -0.86, "cell's_moment_μB": {"with_the_guest": 0.0, "glass_alone": 0.0}, "wavenumbers_per_cm": "243, 294, 608", "partial_volume_Å³": 9.1, "estimated_change_at_a_relaxed_volume_eV": -0.15, "host's_largest_move_Å": "N 2.05", "without_the_guest": "the glass relaxes to another state, at -0.43 eV on the searches' settings", "atoms_near": "Si 0.58 1.50 0.31; W 1.15 -1.69 -0.87; N 0.48 2.23 -1.20; N 1.84 -1.66 1.13; N -0.38 2.29 1.45; N -1.41 -1.56 1.77; N 2.20 1.45 0.80; N 0.15 -1.34 -2.48; N 2.63 -0.21 -1.17; W 0.39 -2.44 2.01"}, "highest_saddle": {"neighbours_Å": "W 2.11, N 2.20, N 2.25, W 2.29, N 2.30, W 2.48", "charge_e": -0.76, "cell's_moment_μB": {"with_the_guest": 0.0, "glass_alone": 0.0}, "wavenumbers_per_cm": "178i, 423, 475", "partial_volume_Å³": 5.5, "estimated_change_at_a_relaxed_volume_eV": -0.04, "host's_largest_move_Å": "N 0.54", "without_the_guest": "the glass relaxes back", "atoms_near": "W -0.18 -2.05 0.49; N 0.37 -0.65 2.07; N -0.86 -1.64 -1.29; W 0.40 1.42 1.75; N -0.54 2.22 0.26; W -2.36 -0.50 -0.59; Si 1.00 1.20 -1.98; W 2.25 -0.92 1.38; W -1.44 2.27 -1.53; W -0.67 -0.71 -2.96; W 1.27 2.95 -0.41; N -2.96 0.48 1.39"}, "total_energies_over_the_lowest_site's_on_the_searches'_settings_eV": {"an_even_sample_of_the_places": [["1 Si, 1 W", 2.0], ["1 Si", 2.38], ["1 Si", 4.02], ["1 N, 2 W", 3.1], ["1 N, 3 W", 3.29], ["5 W", 3.53], ["2 N, 3 W", 3.92], ["1 Si, 2 W", 4.51], ["3 N, 3 W", 4.73], ["1 N, 5 W", 5.79]], "one_period_of_the_chain": [{"from": "1 Si, 1 W", "site_eV": 2.4, "jump_Å": 2.4, "through": "3 N, 3 W", "converged_saddle_eV": 4.23}, {"from": "3 N, 3 W", "site_eV": 4.34, "jump_Å": 1.2, "saddle": "none on the potential"}, {"from": "3 N, 3 W", "site_eV": 3.06, "jump_Å": 0.9, "saddle": "none on the potential"}, {"from": "1 N, 2 W", "site_eV": 2.86, "jump_Å": 0.1, "through": "1 N, 2 W", "rough_path's_top_eV": 2.7}, {"from": "1 N, 2 W", "site_eV": 2.71, "jump_Å": 0.9, "through": "1 N, 2 W", "top_eV": 3.22}, {"from": "2 N, 2 W", "site_eV": 2.96, "jump_Å": 1.0, "through": "1 W", "top_eV": 3.18}, {"from": "1 W", "site_eV": 3.04, "jump_Å": 1.8, "through": "1 N, 1 Si, 1 W", "top_eV": 3.2}, {"from": "1 Si", "site_eV": 2.38, "jump_Å": 1.7, "through": "4 N, 1 Si, 2 W", "top_eV": 3.06}, {"from": "1 N, 2 W", "site_eV": 2.86, "jump_Å": 1.9, "through": "2 W", "top_eV": 3.11}, {"from": "1 N, 2 W", "site_eV": 2.65, "jump_Å": 1.1, "saddle": "none on the potential"}, {"from": "3 N, 3 W", "site_eV": 3.5, "jump_Å": 1.3, "through": "2 N, 4 W", "top_eV": 4.02}, {"from": "1 N, 4 W", "site_eV": 3.62, "jump_Å": 0.2, "through": "1 N, 4 W", "top_eV": 3.63}, {"from": "1 N, 4 W", "site_eV": 3.63, "jump_Å": 1.6, "through": "2 N, 3 W", "top_eV": 4.17}, {"from": "2 N, 3 W", "site_eV": 3.92, "jump_Å": 1.6, "through": "2 N, 3 W", "top_eV": 3.88}, {"from": "1 Si, 1 W", "site_eV": 2.94, "jump_Å": 0.2, "saddle": "none on the potential"}, {"from": "2 Si, 1 W", "site_eV": 3.05, "jump_Å": 2.0, "through": "1 N, 1 Si, 3 W", "top_eV": 4.35}, {"from": "2 N, 3 W", "site_eV": 3.72, "jump_Å": 1.9, "through": "2 N, 3 W", "rough_path's_top_eV": 4.19}, {"from": "1 N, 2 W", "site_eV": 3.1, "jump_Å": 0.5, "saddle": "none on the potential"}, {"from": "2 N, 3 W", "site_eV": 3.0, "jump_Å": 3.1, "through": "1 Si, 2 W", "rough_path's_top_eV": 4.56}, {"from": "2 N, 2 W", "site_eV": 2.68, "jump_Å": 1.0, "through": "1 N, 1 Si, 2 W", "top_eV": 2.6}]}}}}, "doubts": ["Some of these results are doubtful; see the notes after them."], "notes_on_the_results": {"doubts": ["In cell 1, some or all of the glass's moves at the lowest site lead, without the guest, to a state 0.35 eV lower in r²SCAN. That energy counts from the lower glass, and the values that rest on it are unsure by as much.", "In cell 1, at the lowest site one of the host's N atoms has moved 2.9 Å, to another place. The search can miss lower sites of that sort, and the way to this one wasn't calculated.", "In cell 2, the guest at another site set off a fall of the glass's own, of 0.87 eV in r²SCAN on the searches' settings, so this cell isn't fully settled. Counted from that lower glass, the site was less deep. That glass's own saddles weren't calculated, so the activation energies are unsure by about as much as the fall.", "In cell 3, some or all of the glass's moves at the lowest site lead, without the guest, to a state 0.40 eV lower in r²SCAN. That energy counts from the lower glass, and the values that rest on it are unsure by as much.", "In cell 3, at the lowest site one of the host's N atoms has moved 2.1 Å, to another place. The search can miss lower sites of that sort, and the way to this one wasn't calculated."]}, "run_times": ["r²SCAN relaxation of the glass alone, in VASP, 3 runs (112 atoms): 455 to 638 s each on 16 vCPUs (AMD EPYC).", "a map of the guest's sites and hops on the learned potential PET-MAD-S 1.6, 3 runs (113 atoms): 5,465 to 6,352 s each on 32 vCPUs (AMD EPYC).", "r²SCAN single points, relaxations and vibrations at the guest's sites, in VASP, 9 runs (113 atoms): 464 to 2,119 s each on 32 vCPUs (AMD EPYC).", "final r²SCAN single point without spin, in VASP, 13 runs (112 to 113 atoms): 672 to 1,168 s each on 32 vCPUs (AMD EPYC, Intel Xeon).", "final r²SCAN single point with spin, in VASP, 5 runs (112 to 113 atoms): 1,267 to 2,889 s each on 32 vCPUs (AMD EPYC).", "r²SCAN single points with and without spin, in VASP, 10 runs (112 to 113 atoms): 319 to 978 s each on 16 vCPUs (AMD EPYC, Intel Xeon).", "final PBEsol single point without spin, in VASP, 13 runs (112 to 113 atoms): 289 to 745 s each on 32 vCPUs (AMD EPYC, Intel Xeon).", "final RPBE single point without spin, in VASP, 13 runs (112 to 113 atoms): 313 to 597 s each on 32 vCPUs (AMD EPYC, Intel Xeon).", "r²SCAN relaxation of the glass with its guest taken out, in VASP, 25 runs (112 atoms): 396 to 1,271 s each on 16 vCPUs (AMD EPYC, Intel Xeon).", "r²SCAN single points, saddles and vibrations along the guest's chains of hops, in VASP, 3 runs (113 atoms): 8,368 to 12,795 s each on 32 vCPUs (AMD EPYC, Intel Xeon).", "the guest in the host's atoms' places, on the learned potential PET-MAD-S 1.6, 3 runs (113 atoms): 2,112 to 2,795 s each on 32 vCPUs (Intel Xeon).", "r²SCAN single points of the guest's gas or crystal, in VASP (2 atoms): 250 s on 16 vCPUs (Intel Xeon).", "PBEsol single points of the guest's gas or crystal, in VASP (2 atoms): 228 s on 16 vCPUs (AMD EPYC).", "RPBE single points of the guest's gas or crystal, in VASP (2 atoms): 241 s on 16 vCPUs (AMD EPYC)."]}